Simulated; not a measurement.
{"formula": "Sr4RhNbO8", "space_group": "Cmmm", "property": "Seebeck coefficient against doping and temperature", "of": {"carriers": "electrons"}, "method": {"name": "Boltzmann equation at a constant relaxation time, on HSE06's bands with spin–orbit coupling, as our own script fitted them to its levels and r²SCAN's", "program": "The DFT code and BoltzTraP2 26.3.1", "known_error": "In our only tests with gaps over 1 eV in r²SCAN, on three oxides and TiCoSb, whose gaps reach 2.2 eV, it fell short of all 14 measured coefficients, typically by a third."}, "notes": ["BoltzTraP2 interpolated the bands from 193 k-points that symmetry leaves distinct, and misses further points near the edges by about 1 meV.", "Each mass is that of one parabolic band with as many electrons and the same conductivity or Seebeck coefficient.", "While one sign of carrier conducts, the coefficient depends on how the relaxation time changes with energy, and not on its length. The second set of values has scattering in proportion to the density of states, which in doped crystals missed measurements by more, nearly always falling short, and sometimes had the wrong sign.", "The highest power factor is sought among the dopings of 10¹⁷ to 10²¹ per cm³ that give the coefficient the carriers' own sign, and leave the Fermi level within 0.5 eV of the gap.", "Doping only moves the Fermi level in the static crystal's bands, which is crude at 10²¹ per cm³. Phonon drag and polarons are left out, and whether the crystal can be so doped or so heated isn't calculated.", "The remaining notes are on the crystal's structure and ground state.", "In our tests on compounds of Rh, Ir, Pd, Pt or Au with oxygen or a halogen, the gap in r²SCAN was typically 30 to 50% narrower than HSE06's, which may itself be too wide."], "caution": "Some of these results are doubtful; see the notes after them.", "values": {"net_doping_per_cm3": [1e+18, 1e+19, 1e+20, 1e+21], "seebeck_coefficient_microvolt_per_K": {"300 K": [-499, -301, -110, -20], "600 K": [-561, -363, -167, -45], "900 K": [-604, -406, -211, -77]}, "seebeck_coefficient_with_scattering_by_density_of_states_microvolt_per_K": {"300 K": [-490, -293, -104, 33], "600 K": [-546, -348, -149, 46], "900 K": [-574, -376, -176, 22]}, "seebeck_coefficient_by_axis_microvolt_per_K": {"a": {"300 K": [-499, -301, -110, -15], "600 K": [-561, -362, -166, -39], "900 K": [-602, -404, -209, -71]}, "b": {"300 K": [-430, -244, -246, -109], "600 K": [-1022, -824, -603, -175], "900 K": [-938, -738, -520, -217]}, "c": {"300 K": [-499, -301, -110, -16], "600 K": [-560, -362, -166, -38], "900 K": [-602, -403, -208, -69]}}, "conductivity_over_relaxation_time_1e18_per_ohm_m_s": {"300 K": [0.068, 0.68, 6.5, 37], "600 K": [0.064, 0.63, 6.1, 35], "900 K": [0.056, 0.56, 5.4, 31]}, "conductivity_over_relaxation_time_by_axis_1e18_per_ohm_m_s": {"a": {"300 K": [0.1, 1.0, 9.8, 53], "600 K": [0.095, 0.95, 9.2, 50], "900 K": [0.084, 0.84, 8.0, 45]}, "b": {"300 K": [2.1e-05, 0.00019, 0.00096, 5.2], "600 K": [0.00017, 0.0017, 0.027, 5.0], "900 K": [0.00097, 0.01, 0.13, 4.5]}, "c": {"300 K": [0.1, 1.0, 9.8, 52], "600 K": [0.095, 0.95, 9.2, 49], "900 K": [0.084, 0.84, 8.0, 44]}}, "fermi_level_above_the_conduction_band_bottom_eV": {"300 K": [-0.1, -0.04, 0.05, 0.36], "600 K": [-0.23, -0.11, 0.03, 0.33], "900 K": [-0.39, -0.21, -0.01, 0.29]}, "conductivity_mass_in_electron_masses": {"300 K": [0.42, 0.42, 0.43, 0.77], "600 K": [0.44, 0.44, 0.46, 0.81], "900 K": [0.5, 0.5, 0.52, 0.91]}, "seebeck_mass_in_electron_masses": {"300 K": [1.0, 1.0, 0.87, 0.66], "600 K": [0.84, 0.84, 0.77, 0.75], "900 K": [0.78, 0.78, 0.76, 0.89]}, "highest_power_factor_over_relaxation_time_1e10_W_per_m_K2_s": {"300 K": 9.0, "600 K": 17, "900 K": 25}, "doping_at_that_power_factor_per_cm3": {"300 K": 5e+19, "600 K": 9e+19, "900 K": 2e+20}, "seebeck_coefficient_at_that_power_factor_microvolt_per_K": {"300 K": -168, "600 K": -173, "900 K": -171}, "gap_of_these_bands_eV": 3.25}, "structure": {"cell": {"a": 5.567, "b": 12.711, "c": 5.559}, "sites": [["Sr", "4i", 0, 0.3524, 0], ["Sr", "4j", 0, 0.1453, 0.5], ["Rh", "2a", 0, 0, 0], ["Nb", "2c", 0.5, 0, 0.5], ["O", "4i", 0, 0.1641, 0], ["O", "4j", 0, 0.3395, 0.5], ["O", "8o", 0.2527, 0, 0.2535]], "relaxed_in": "r²SCAN", "starting_structure": "a guess, made by putting other elements into another crystal's structure, and relaxing or resizing it with learned potentials"}, "ground_state": {"method": "r²SCAN", "program": "dft", "energy_above_hull_meV_per_atom": 0, "magnetic_order": "none"}, "notes_on_the_results": {"notes": ["The bands are r²SCAN's, corrected by a fit to HSE06's own levels at 38 k-points. Near the edges the fit misses a point that is left out of it by about 8 meV, on average.", "The bands have a gap of 3.25 eV, against a gap of 1.73 eV in r²SCAN with spin–orbit coupling.", "Within 0.3 eV of their bottom, the conduction bands have minima at the zone-boundary point k = (0, 1, 0) (one valley) and at the zone-boundary point k = (0, 0, 0.5) (one valley, 0.27 eV higher). Here k is in the reciprocal axes of the conventional cell. Valleys with a barrier of under 15 meV between them count as one.", "The values without an axis are for grains of all orientations side by side. It can conduct under 5% as well along b as it does at best, so the coefficient there is of little use."]}, "run_times": {"this_property": ["r²SCAN+SOC single point with band energies, 6 runs (14 atoms, 48 k-points): from 10 s (bands at 14 k-points) to 29 s (bands at 99 k-points) on 16 vCPUs, summing to 1.9 min.", "Gaussian-process model of a hybrid's correction to the bands, 3 runs: 1 to 2 s each on 4 vCPUs (AMD EPYC), summing to 4 s.", "HSE06+SOC single point with band energies, 2 runs (14 atoms, 3×3×3 k-mesh, light settings): 69 s (bands at 12 k-points) and 76 s (bands at 18 k-points) on 16 vCPUs (AMD EPYC).", "BoltzTraP2, band interpolation and Boltzmann transport (14 atoms, 8 bands, 193 irreducible k-points): 4 s on 4 vCPUs (AMD EPYC).", "BoltzTraP2, band interpolation and search for valleys (14 atoms, 8 bands, 193 irreducible k-points): 3 s on 4 vCPUs (AMD EPYC).", "Together these used 69 vCPU-minutes."]}}